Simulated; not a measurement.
{"formula": "CoBr2·6H2O", "space_group": "C2/m", "property": "magnetic ordering temperature, exchange couplings and magnons", "method": {"name": "r²SCAN+U+rVV10 (U = 2.3 eV on Co) fit to collinear orders' energies, with a classical Monte Carlo", "program": "The DFT code and UppASD 6.0.2", "known_error": "On oxides and fluorides with a U it was mostly too low, and came within a quarter of the measured ordering temperature for 7 of 9 in our first test but only 1 of 11 in a second, where it gave 0.1 to 2 times the measured one, and it was far too high for a ferromagnetic iodide."}, "notes": ["The couplings are from the energies of collinear orders, with the relaxed crystal held. 10 runs were made, in cells of up to 42 atoms. The k-meshes have 24 points.", "They are fitted to E = −Σ J e·e over pairs of unit vectors, so a positive J favours parallel spins. There are 5 couplings, out to 8.9 Å, which take in those of longer bonds. They have as many terms as there are energies, so nothing tests the fit.", "The magnons are from linear spin-wave theory without anisotropy.", "The Curie–Weiss temperature is much rougher than an ordering temperature, and can have the wrong sign where couplings compete.", "A coupling's neighbours are the number of such pairs that an atom of its first site has, on average.", "With the same couplings, quantum spins S would have mean-field and Curie–Weiss temperatures (S + 1)/S times as large as these classical ones.", "With a U the couplings and magnons may still be too strong. Classical spins order too low, which can hide that in the temperature.", "The remaining notes are on the crystal's structure and ground state.", "In our tests on oxides, the gap in r²SCAN with a U missed measured ones by 0.5 eV on average, and was about as often too wide as too narrow.", "r²SCAN+U+rVV10 can choose the wrong magnetic order, or give one to a crystal that really has none."], "values": {"neel_temperature_K": 4.5, "mean_field_temperature_K": 6.6, "curie_weiss_temperature_K": -6.6, "model_keeps_the_order": true, "magnon_bandwidth_meV": 1.1, "fastest_magnon_speed_km_per_s": 1.0, "slowest_magnon_speed_km_per_s": 0.3, "mean_spins_with_what_they_induce_μB": {"Co": 3.0}, "chief_couplings": [{"pair": "Co–Co", "distance_Å": 6.52, "neighbours": 4, "spins": "opposed", "J_meV": -0.37}, {"pair": "Co–Co", "distance_Å": 6.67, "neighbours": 4, "spins": "parallel", "J_meV": 0.0}, {"pair": "Co–Co", "distance_Å": 6.72, "neighbours": 2, "spins": "opposed", "J_meV": 0.0}, {"pair": "Co–Co", "distance_Å": 7.08, "neighbours": 2, "spins": "parallel", "J_meV": 0.0}, {"pair": "Co–Co", "distance_Å": 8.87, "neighbours": 2, "spins": "opposed", "J_meV": -0.11}]}, "measured": ["Measured: Néel temperature 3.15 K.", "Measured: Néel temperature 3.14 K."], "structure": {"cell": {"a": 10.941, "b": 7.08, "c": 6.723, "beta": 125.88}, "sites": [["Co", "2a", 0, 0, 0], ["O", "4i", 0.2941, 0, 0.7073], ["O", "8j", 0.0411, 0.201, 0.2567], ["H", "4i", 0.1941, 0, 0.5524], ["H", "4i", 0.279, 0, 0.8373], ["H", "8j", 0.0456, 0.2599, 0.7616], ["H", "8j", 0.1072, 0.3068, 0.2787], ["Br", "4i", 0.2862, 0, 0.1846]], "relaxed_in": "r²SCAN+U+rVV10 (U = 2.3 eV on Co)", "starting_structure": "a calculated one from the Materials Project"}, "ground_state": {"method": "r²SCAN+U+rVV10", "program": "dft", "energy_above_hull_meV_per_atom": 0, "magnetic_order": "antiferromagnetic"}, "notes_on_the_results": {"notes": ["All of one atom's couplings add up to: Co +1.72 meV. In such a sum each counts as positive where it favours this order. In the model, parallel spins lie 1.7 meV per spin above this order, with the structure held.", "In the model this order is stable against every small turn, so no spiral, canting or other order lies lower."]}, "run_times": {"this_property": ["r²SCAN+U+rVV10 single point, 10 runs (42 atoms, 24 k-points, spin-polarised): 6 to 10 s each on 16 vCPUs (AMD EPYC), summing to 82 s.", "UppASD, classical Heisenberg Monte Carlo temperature scan with the model's ground state and spin waves (2 spins and 14 couplings per cell, supercells of some thousands of spins): 27 s on 16 vCPUs (Intel Xeon).", "Together these used 29 vCPU-minutes."]}}